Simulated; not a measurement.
{"series": "Adatoms on Mo(110) with Mg in a quarter of its top layer", "what_changes": "the adatom", "about": "These values are gathered from the members' own records, and the series may have further members that aren't given here. A pair of members is compared in the methods that have both. The methods disagree on it if two put it in opposite orders, each by more than any stated margin, and it's otherwise too close to tell if one is within that margin. Signs are counted likewise. A percentage is null where the mean size is within the margin. Agreement between methods doesn't show that they're right.", "quantities": [{"quantity": "barrier for hopping, in the easiest direction, in eV", "methods_and_checks": ["Plane-wave PAW in the DFT code. Sites and paths were searched on a learned potential that was corrected to each member's first method, and were converged in every semilocal one, while any hybrid's values are single points. A barrier for hopping is the highest saddle on the lowest route that was found from the adatom's lowest site to a copy of it, less that site's energy. On flat faces, mostly of metals, r²SCAN+rVV10's barriers have a median error of 26% against 87 measurements, which misses our mark of 20%. No strained, capped, alloyed or partly covered metal was among them."], "members": [{"member": "Co", "note": "Its own record lists a doubt.", "r²SCAN+rVV10": 1.021, "PBEsol": 1.333, "RPBE": 1.128}, {"member": "Cu", "r²SCAN+rVV10": 0.719, "PBEsol": 0.745, "RPBE": 0.584}, {"member": "Mo", "r²SCAN+rVV10": 1.764, "PBEsol": 1.939, "RPBE": 1.745}, {"member": "Ru", "r²SCAN+rVV10": 1.736, "PBEsol": 1.767, "RPBE": 1.599}, {"member": "W", "r²SCAN+rVV10": 2.335, "PBEsol": 2.348, "RPBE": 2.2}], "agreement": {"margin": 0.02, "all methods": {"on_each_member's_sign": {"agree": 5, "disagree": 0}, "on_each_pair's_order": {"agree": 10, "disagree": 0}}, "PBEsol against r²SCAN+rVV10": {"on_each_member's_sign": {"agree": 5, "disagree": 0}, "on_each_pair's_order": {"agree": 10, "disagree": 0}, "mean_difference": 0.111, "mean_absolute_difference_as_percent_of_the_mean_size": 7.4, "mean_absolute_difference_in_changes_between_members_as_percent_of_their_mean_size": 18.8}, "RPBE against r²SCAN+rVV10": {"on_each_member's_sign": {"agree": 5, "disagree": 0}, "on_each_pair's_order": {"agree": 10, "disagree": 0}, "mean_difference": -0.0638, "mean_absolute_difference_as_percent_of_the_mean_size": 7.0, "mean_absolute_difference_in_changes_between_members_as_percent_of_their_mean_size": 15.2}}}, {"quantity": "adsorption energy, in eV", "methods_and_checks": ["Plane-wave PAW in the DFT code. Sites and paths were searched on a learned potential that was corrected to each member's first method, and were converged in every semilocal one, while any hybrid's values are single points. An adsorption energy is from the clean slab and the free atom, and is negative where the atom binds. Against 26 measured adsorption energies of metal atoms, nearly all on metals, r²SCAN+rVV10's median error is 26% (0.53 eV; always guessing the measured median gives 15%), and it binds too strongly in 21. That misses our mark of 10%."], "members": [{"member": "Co", "note": "Its own record lists a doubt.", "r²SCAN+rVV10": -4.348, "PBEsol": -5.283, "RPBE": -4.037}, {"member": "Cu", "r²SCAN+rVV10": -3.898, "PBEsol": -3.912, "RPBE": -3.092}, {"member": "Mo", "r²SCAN+rVV10": -4.949, "PBEsol": -6.015, "RPBE": -4.809}, {"member": "Ru", "r²SCAN+rVV10": -6.272, "PBEsol": -7.263, "RPBE": -5.842}, {"member": "W", "r²SCAN+rVV10": -6.651, "PBEsol": -7.49, "RPBE": -6.248}], "agreement": {"margin": 0.02, "all methods": {"on_each_member's_sign": {"agree": 5, "disagree": 0}, "on_each_pair's_order": {"agree": 10, "disagree": 0}}, "PBEsol against r²SCAN+rVV10": {"on_each_member's_sign": {"agree": 5, "disagree": 0}, "on_each_pair's_order": {"agree": 10, "disagree": 0}, "mean_difference": -0.769, "mean_absolute_difference_as_percent_of_the_mean_size": 14.7, "mean_absolute_difference_in_changes_between_members_as_percent_of_their_mean_size": 30.4}, "RPBE against r²SCAN+rVV10": {"on_each_member's_sign": {"agree": 5, "disagree": 0}, "on_each_pair's_order": {"agree": 10, "disagree": 0}, "mean_difference": 0.418, "mean_absolute_difference_as_percent_of_the_mean_size": 8.0, "mean_absolute_difference_in_changes_between_members_as_percent_of_their_mean_size": 19.5}}}, {"quantity": "barrier for exchange with a surface atom, in eV", "methods_and_checks": ["Plane-wave PAW in the DFT code. Sites and paths were searched on a learned potential that was corrected to each member's first method, and were converged in every semilocal one, while any hybrid's values are single points. In an exchange the adatom takes a surface atom's place, and that atom becomes the adatom. On flat faces, mostly of metals, r²SCAN+rVV10's barriers have a median error of 26% against 87 measurements, which misses our mark of 20%. No strained, capped, alloyed or partly covered metal was among them."], "members": [{"member": "Mo", "r²SCAN+rVV10": 1.922, "PBEsol": 1.861, "RPBE": 1.777}, {"member": "Ru", "r²SCAN+rVV10": 1.707, "PBEsol": 1.698, "RPBE": 1.623}, {"member": "W", "r²SCAN+rVV10": 2.188, "PBEsol": 2.129, "RPBE": 2.038}], "agreement": {"margin": 0.02, "all methods": {"on_each_member's_sign": {"agree": 3, "disagree": 0}, "on_each_pair's_order": {"agree": 3, "disagree": 0}}, "PBEsol against r²SCAN+rVV10": {"on_each_member's_sign": {"agree": 3, "disagree": 0}, "on_each_pair's_order": {"agree": 3, "disagree": 0}, "mean_difference": -0.043, "mean_absolute_difference_as_percent_of_the_mean_size": 2.2, "mean_absolute_difference_in_changes_between_members_as_percent_of_their_mean_size": 10.8}, "RPBE against r²SCAN+rVV10": {"on_each_member's_sign": {"agree": 3, "disagree": 0}, "on_each_pair's_order": {"agree": 3, "disagree": 0}, "mean_difference": -0.126, "mean_absolute_difference_as_percent_of_the_mean_size": 6.5, "mean_absolute_difference_in_changes_between_members_as_percent_of_their_mean_size": 13.7}}}]}